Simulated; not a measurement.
{"material": "amorphous Al₅₆Lu₃₃Si₁₁ oxide", "nominal_atomic_percent": {"Al": 21.92, "Lu": 12.92, "O": 60.86, "Si": 4.31}, "how_its_cells_were_made": "The learned potential PET-MAD-S 1.6 cooled 6 melts of about 100 atoms (starting temperature 3500 to 4000 K) at 76 to 89 K/ps, with its pressure corrected to DFT's, to 45% of their starting temperature, and then to 300 K in a few ps. VASP, in r²SCAN+rVV10 without spin, then relaxed each glass's atoms and volume at 0 K. Springs kept the hot anions from pairing. So fast a quench leaves more disorder than a real glass has, and the composition may really crystallise or unmix.", "cell": "Number 5 of 6. One cell's values scatter about the glass's.", "atoms_in_the_cell": {"Al": 21, "Lu": 13, "O": 59, "Si": 4}, "structure": {"method": "A learned potential's quench, last relaxed in r²SCAN+rVV10 by our DFT code.", "cubic_cell_side_angstrom": 10.724, "positions_angstrom": {"Al": [[3.88, 5.74, 2.16], [6.16, 0.96, 6.46], [7.25, 3.8, 5.72], [8.92, 8.92, 5.53], [10.57, 8.63, 7.72], [4.23, 3.9, 10.72], [0.58, 9.69, 3.85], [4.45, 8.55, 8.09], [8.55, 9.61, 2.95], [1.95, 9.58, 6.52], [7.81, 5.63, 9.64], [5.49, 8.48, 2.83], [8.73, 0.63, 0.09], [1.2, 2.18, 10.31], [3.02, 6.82, 10.19], [10.41, 0.63, 7.87], [4.2, 2.97, 5.63], [10.57, 6.82, 9.97], [9.04, 1.26, 5.08], [8.19, 6.41, 6.84], [1.41, 7.71, 1.65]], "Lu": [[1.14, 2.67, 5.8], [0.67, 4.84, 1.2], [7.48, 6.15, 2.29], [7.5, 8.48, 9.67], [0.94, 6.06, 6.1], [10.33, 1.69, 2.21], [4.8, 5.63, 7.4], [3.08, 0.97, 7.94], [3.66, 10.6, 4.26], [2.25, 4.24, 8.47], [9.61, 3.46, 8.58], [2.67, 10.35, 1.01], [5.55, 0.56, 9.88]], "O": [[2.19, 6.27, 2.37], [9.83, 8.25, 9.27], [3.59, 9.73, 7.16], [9.82, 8.66, 3.98], [9.39, 1.12, 9.24], [0.9, 0.9, 0.69], [2.5, 8.22, 0.35], [3.09, 1.27, 2.66], [5.56, 2.6, 0.16], [5.54, 9.17, 9.26], [4.02, 5.7, 0.41], [7.94, 4.86, 4.38], [9.53, 5.55, 9.35], [1.31, 7.96, 7.0], [4.34, 9.65, 2.25], [9.68, 7.29, 6.58], [0.01, 4.62, 4.72], [7.2, 6.65, 8.29], [5.22, 7.68, 6.72], [10.63, 3.36, 10.58], [4.4, 4.36, 8.99], [1.09, 2.02, 8.54], [2.56, 3.29, 10.53], [3.84, 3.91, 2.11], [9.51, 4.88, 2.36], [1.18, 9.3, 2.29], [5.24, 6.71, 2.74], [9.22, 2.66, 3.91], [0.45, 4.34, 7.31], [1.25, 3.17, 2.48], [7.49, 7.76, 5.6], [5.52, 4.11, 5.86], [7.55, 6.77, 0.22], [0.97, 10.15, 8.02], [6.76, 4.38, 1.55], [7.26, 8.48, 2.56], [10.69, 0.63, 4.06], [7.39, 10.38, 10.48], [3.8, 7.11, 8.72], [9.22, 10.6, 1.68], [7.48, 2.03, 5.86], [8.18, 2.13, 0.9], [10.69, 6.96, 0.99], [1.98, 9.2, 4.77], [5.36, 1.32, 7.97], [3.45, 0.49, 9.99], [8.18, 4.64, 6.96], [2.85, 5.47, 6.7], [4.88, 1.35, 5.29], [7.57, 3.9, 9.78], [8.22, 10.44, 4.53], [9.52, 9.86, 6.9], [6.57, 9.98, 6.62], [3.06, 2.88, 6.96], [5.31, 9.05, 4.51], [1.46, 5.97, 9.82], [2.92, 3.21, 4.43], [10.01, 1.77, 6.55], [2.07, 0.68, 5.95]], "Si": [[7.05, 3.24, 0.49], [6.12, 8.66, 5.84], [9.41, 4.29, 3.87], [2.81, 2.86, 2.84]]}}, "density": {"method": "The volume that VASP's r²SCAN+rVV10 gave after the learned potential's quench.", "known_error": "It was 4% from the measured density (root mean square) in 45 oxide glasses and dense films.", "g_per_cm3": 5.25}, "thermal_conductivity": {"method": "Calculated by the harmonic theory of Allen and Feldman, in r²SCAN+rVV10 without spin, by our plane-wave PAW DFT code. That relaxed the cell's atoms again at its volume, to 0.003 eV/Å, and found its force constants by perturbation theory, at 500 eV and Γ. They were interpolated to 4×4×4 wavevectors, with the long-ranged forces of the Born charges. A mode's diffusivity sums its couplings to the others by the heat flux, and we gave that sum's delta function a Gaussian's standard deviation of 1.4 meV, which is four spacings of the lower half of the modes. The modes have Bose–Einstein statistics, and the structure is frozen at every temperature. Anharmonicity, the long free paths of sound waves, any electrons' heat and a film's interfaces are left out.", "known_error": "It usually reads low, and it failed its check on films. For about 55 bulk oxide glasses at room temperature, it gave a median 0.8 of the measured value, and 0.65 to 1.1 for eight in ten. About a quarter of those were measured as diffusivities, which we multiplied by our own heat capacities. For 19 oxide and nitride films the median was 0.8 too, but that range was 0.5 to 1.6, and it predicted the changes between one laboratory's films no better than assuming none. In–Zn and In–Ga–Zn oxides read 0.45 to 0.75, and no oxide of Hf or Zr could be checked. Other temperatures are nearly unchecked, and the cold values can be much lower still, as Si₃N₄'s was at 100 K.", "at_300_k_w_per_m_k": 0.746, "along_x_y_and_z_at_300_k_w_per_m_k": [0.744, 0.779, 0.716], "by_temperature_w_per_m_k": {"100 K": 0.325, "150 K": 0.478, "200 K": 0.595, "250 K": 0.682, "300 K": 0.746, "400 K": 0.83, "500 K": 0.878, "600 K": 0.908}}, "dielectric_response": {"method": "Perturbation theory in r²SCAN+rVV10 by our DFT code, on a shifted 2×2×2 mesh, with the ions' part from the harmonic modes at Γ. One soft mode can dominate that part in a cell.", "known_error": "These weren't themselves checked against measurements. In 356 oxide cells both constants were a median 2% above those of a method in VASP, whose static constant erred by about 25% against measured oxides. That one was 1.6 to 1.8 times too high for five of nine films with much La or Zr, and only 0.4 to 0.6 of the four highest measured constants, those of Nb₂O₅, SrTa₂O₆, LaLuO₃ and a bismuth borate.", "electronic_dielectric_constant": 3.02, "static_dielectric_constant": 10.1, "mean_born_charges_e": {"Al": 2.68, "Lu": 3.5, "O": -1.94, "Si": 3.22}}, "run_times": ["r²SCAN+rVV10 relaxation, perturbation theory with a field and Allen–Feldman sums in our DFT code (97 atoms): 484 s on 16 vCPUs (AMD EPYC)."]}